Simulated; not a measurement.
{"formula": "Zr3ZnAl", "space_group": "Cmcm", "property": "relaxed structure and formation energy", "method": {"name": "r²SCAN", "program": "dft", "known_error": "On alloys and other crystals with few anions or none in our tests, it missed measured formation enthalpies by 0.05 eV per atom and volumes by 1.5% on average. Its competing phases and elements may have used any of our builds. Put on one zero, their energies agreed within 0.13 meV per atom in nine of ten, but about one magnetic run in fifty ended in another state."}, "notes": ["A learned potential took the relaxation's first steps, and DFT finished it. No distortion of lower symmetry was looked for, except any that an order of spins or orbitals brings, so the crystal may be unstable against one.", "The hull is built from a list of measured and predicted phases of these elements, in the same method. Most of those were relaxed by a learned potential and then loosely by DFT, which in a few left the potential's cell as it was.", "In our tests the cohesive energies of 22 transition metals missed by 0.4 eV per atom on average, and a compound carries its elements' errors in proportion.", "The states at the Fermi level are averaged over about 0.1 eV.", "A label such as Zr1 counts that element's sites, in the structure's order.", "The formation energy is relative to ω-Zr (lower in r²SCAN than its usual form), hcp Zn and fcc Al.", "Our list of phases has no other structure of this formula, so none was compared."], "structure": {"cell": {"a": 4.753, "b": 17.729, "c": 4.753}, "sites": [["Zr", "4c", 0, 0.0561, 0.25], ["Zr", "4c", 0, 0.2499, 0.25], ["Zr", "4c", 0, 0.4433, 0.25], ["Zn", "4c", 0, 0.6524, 0.25], ["Al", "4c", 0, 0.8455, 0.25]], "relaxed_in": "r²SCAN", "before_relaxation": {"source": "a calculated one from the Alexandria database", "space_group": "Cmcm", "cell": {"a": 4.746, "b": 17.93, "c": 4.749}, "sites": [["Zr", "4c", 0, 0.0558, 0.25], ["Zr", "4c", 0, 0.2498, 0.25], ["Zr", "4c", 0, 0.4437, 0.25], ["Zn", "4c", 0, 0.6523, 0.25], ["Al", "4c", 0, 0.8457, 0.25]]}}, "values": {"formation_energy_eV_per_atom": -0.293, "energy_above_hull_meV_per_atom": 78, "cohesive_energy_eV_per_atom": 4.72, "band_gap_eV": 0.0, "states_at_fermi_level_per_eV_per_atom": 0.61, "unenhanced_sommerfeld_coefficient_mJ_per_K2_per_mol_of_atoms": 1.43, "density_g_per_cm3": 6.07, "volume_Å3_per_atom": 20.03, "magnetic_order": "none", "dimensions_of_bonding": 3, "is_polar": false, "nearest_neighbours_Å": {"Zr–Al": 2.92, "Zr–Zn": 2.92}, "neighbours": {"Zr1": "2 Zn at 2.93 Å, 2 Al at 2.95 Å and 9 Zr at 3.10 to 3.44 Å", "Zr2": "4 Al at 2.92 Å, 4 Zn at 2.94 Å and 6 Zr (4 at 3.36, 1 at 3.43 and 1 at 3.44 Å)", "Zr3": "2 Zn at 2.92 Å, 2 Al at 2.94 Å and 9 Zr (4 at 3.11, 4 at 3.36 and 1 at 3.43 Å)", "Zn": "8 Zr (2 at 2.92, 2 at 2.93 and 4 at 2.94 Å)", "Al": "8 Zr (4 at 2.92, 2 at 2.94 and 2 at 2.95 Å)"}, "shortest_distances_of_other_pairs_Å": {"Zn–Al": 3.36}, "lowest_mixture_of_other_formulas": [{"formula": "ZrZn", "space_group": "Pm-3m", "share_of_atoms": 0.4, "formation_energy_eV_per_atom": -0.322, "structure_is_from": "the Materials Project"}, {"formula": "Zr3Al", "space_group": "Pm-3m", "share_of_atoms": 0.32, "formation_energy_eV_per_atom": -0.309, "structure_is_from": "the Materials Project"}, {"formula": "Zr4Al3", "space_group": "P6/mmm", "share_of_atoms": 0.28, "formation_energy_eV_per_atom": -0.512, "structure_is_from": "the Materials Project"}], "energy_above_that_mixture_meV_per_atom": 78}, "notes_on_the_results": {"notes": ["No lower state came from starting with parallel or opposed spins."]}, "run_times": {"relaxation_and_ground_state": ["The learned potential PET-MAD, first guess at the structure, which DFT may not use (10 atoms): 12 s on 4 vCPUs (AMD EPYC).", "r²SCAN single point, 9 runs (10 atoms): from 10 s (160 k-points, light settings) to 26 s (160 k-points, spin-polarised, light settings) on 4 vCPUs (AMD EPYC), summing to 2.5 min.", "r²SCAN single point, 4 runs (20 atoms, spin-polarised, light settings): from 19 s to 33 s (both of those: 80 k-points) on 16 vCPUs, summing to 1.7 min.", "r²SCAN relaxation (10 atoms, 224 k-points, 6 steps): 11 s on 16 vCPUs (AMD EPYC).", "r²SCAN single point with band energies (10 atoms, 224 k-points, bands at 214 k-points): 14 s on 16 vCPUs (Intel Xeon).", "Together these used 44 vCPU-minutes."]}}